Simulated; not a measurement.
{"material": "amorphous Si₅₀B₂₆Al₂₄ oxide", "nominal_atomic_percent": {"Al": 8.73, "B": 9.45, "O": 63.64, "Si": 18.18}, "how_its_cells_were_made": "The learned potential PET-MAD-S 1.6 cooled 6 melts of about 99 atoms (starting temperature 3900 to 4500 K) at 110 to 120 K/ps, with its pressure corrected to DFT's, to 45% of their starting temperature, and then to 300 K in a few ps. VASP, in r²SCAN+rVV10 without spin, then relaxed each glass's atoms and volume at 0 K. Springs kept the hot anions from pairing. So fast a quench leaves more disorder than a real glass has, and the composition may really crystallise or unmix.", "cell": "Number 5 of 6. One cell's values scatter about the glass's.", "atoms_in_the_cell": {"Al": 8, "B": 10, "O": 63, "Si": 18}, "structure": {"method": "A learned potential's quench, last relaxed in r²SCAN+rVV10 by our DFT code.", "cubic_cell_side_angstrom": 11.04, "positions_angstrom": {"Al": [[0.51, 4.52, 6.14], [7.27, 5.75, 8.73], [5.97, 1.26, 2.28], [6.79, 7.59, 6.0], [7.49, 6.56, 2.03], [10.58, 3.02, 0.54], [3.83, 1.13, 8.51], [9.21, 1.38, 2.37]], "B": [[2.97, 9.72, 6.54], [6.05, 4.91, 6.43], [10.97, 0.04, 0.49], [1.7, 4.55, 2.0], [6.86, 5.49, 4.3], [4.54, 6.65, 4.47], [0.47, 2.15, 4.19], [10.0, 9.83, 2.17], [4.07, 3.24, 10.34], [7.69, 2.98, 0.78]], "O": [[1.59, 7.75, 3.97], [3.57, 6.4, 8.25], [6.18, 9.06, 6.55], [0.13, 5.78, 5.02], [10.82, 4.68, 7.65], [3.25, 2.24, 7.27], [10.73, 8.57, 5.57], [7.32, 8.36, 2.69], [6.04, 5.8, 1.45], [1.69, 10.01, 6.24], [3.3, 8.99, 7.67], [10.6, 0.28, 6.06], [6.56, 6.08, 7.05], [1.63, 5.92, 2.06], [10.96, 10.83, 10.2], [8.3, 4.43, 8.4], [7.49, 1.45, 3.35], [9.93, 8.39, 10.2], [3.86, 3.31, 4.85], [6.76, 2.06, 0.97], [10.26, 3.57, 10.01], [8.97, 10.72, 2.08], [10.75, 1.3, 0.94], [0.11, 2.8, 5.52], [10.57, 9.58, 7.94], [3.88, 6.65, 3.33], [5.36, 8.26, 1.09], [1.78, 2.03, 3.9], [5.96, 6.67, 4.5], [4.21, 2.0, 9.96], [2.79, 8.25, 1.61], [5.01, 4.26, 7.0], [4.39, 1.79, 2.83], [6.14, 0.48, 5.43], [0.72, 3.84, 1.45], [8.24, 10.27, 4.6], [6.6, 4.53, 5.24], [3.96, 10.18, 5.73], [5.7, 5.45, 9.73], [5.16, 0.21, 7.85], [7.43, 4.1, 0.04], [9.85, 2.3, 7.78], [10.43, 1.72, 3.57], [2.42, 4.7, 6.5], [7.79, 5.5, 3.39], [1.41, 8.73, 9.54], [8.58, 6.82, 0.76], [2.82, 3.96, 2.56], [8.94, 2.87, 1.38], [0.07, 10.02, 1.39], [3.83, 9.16, 10.29], [4.02, 6.68, 5.73], [1.57, 7.15, 6.59], [3.69, 6.61, 10.86], [7.77, 7.27, 9.3], [4.72, 3.78, 0.4], [2.55, 0.05, 8.95], [3.35, 4.21, 9.6], [9.85, 8.77, 3.05], [7.6, 9.18, 0.16], [8.5, 1.69, 5.69], [8.23, 7.74, 5.07], [6.01, 10.61, 1.97]], "Si": [[3.91, 8.1, 0.45], [9.98, 1.73, 6.31], [9.79, 3.79, 8.52], [5.4, 10.48, 6.47], [10.97, 9.37, 9.49], [0.65, 7.3, 5.21], [6.58, 9.27, 1.42], [0.12, 9.86, 6.48], [8.47, 8.83, 3.91], [2.42, 7.14, 2.73], [8.46, 7.9, 10.61], [3.24, 2.69, 3.46], [3.67, 3.48, 6.42], [7.59, 0.7, 4.79], [2.89, 6.31, 6.81], [5.97, 4.77, 0.27], [2.77, 9.53, 9.12], [4.0, 5.68, 9.6]]}}, "density": {"method": "The volume that VASP's r²SCAN+rVV10 gave after the learned potential's quench.", "known_error": "It was 4% from the measured density (root mean square) in 45 oxide glasses and dense films.", "g_per_cm3": 2.27}, "thermal_conductivity": {"method": "Calculated by the harmonic theory of Allen and Feldman, in r²SCAN+rVV10 without spin, by our plane-wave PAW DFT code. That relaxed the cell's atoms again at its volume, to 0.003 eV/Å, and found its force constants by perturbation theory, at 500 eV and Γ. They were interpolated to 4×4×4 wavevectors, with the long-ranged forces of the Born charges. A mode's diffusivity sums its couplings to the others by the heat flux, and we gave that sum's delta function a Gaussian's standard deviation of 1.6 meV, which is four spacings of the lower half of the modes. The modes have Bose–Einstein statistics, and the structure is frozen at every temperature. Anharmonicity, the long free paths of sound waves, any electrons' heat and a film's interfaces are left out.", "known_error": "It usually reads low, and it failed its check on films. For about 55 bulk oxide glasses at room temperature, it gave a median 0.8 of the measured value, and 0.65 to 1.1 for eight in ten. About a quarter of those were measured as diffusivities, which we multiplied by our own heat capacities. For 19 oxide and nitride films the median was 0.8 too, but that range was 0.5 to 1.6, and it predicted the changes between one laboratory's films no better than assuming none. In–Zn and In–Ga–Zn oxides read 0.45 to 0.75, and no oxide of Hf or Zr could be checked. Other temperatures are nearly unchecked, and the cold values can be much lower still, as Si₃N₄'s was at 100 K.", "at_300_k_w_per_m_k": 0.799, "along_x_y_and_z_at_300_k_w_per_m_k": [0.75, 0.794, 0.851], "by_temperature_w_per_m_k": {"100 K": 0.394, "150 K": 0.55, "200 K": 0.66, "250 K": 0.739, "300 K": 0.799, "400 K": 0.88, "500 K": 0.931, "600 K": 0.965}}, "dielectric_response": {"method": "Perturbation theory in r²SCAN+rVV10 by our DFT code, on a shifted 2×2×2 mesh, with the ions' part from the harmonic modes at Γ. One soft mode can dominate that part in a cell.", "known_error": "These weren't themselves checked against measurements. In 356 oxide cells both constants were a median 2% above those of a method in VASP, whose static constant erred by about 25% against measured oxides. That one was 1.6 to 1.8 times too high for five of nine films with much La or Zr, and only 0.4 to 0.6 of the four highest measured constants, those of Nb₂O₅, SrTa₂O₆, LaLuO₃ and a bismuth borate.", "electronic_dielectric_constant": 2.24, "static_dielectric_constant": 4.39, "mean_born_charges_e": {"Al": 2.74, "B": 2.11, "O": -1.6, "Si": 3.21}}, "run_times": ["r²SCAN+rVV10 relaxation, perturbation theory with a field and Allen–Feldman sums in our DFT code (99 atoms): 343 s on 16 vCPUs (AMD EPYC)."]}